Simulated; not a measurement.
{"formula": "BaZrS3", "space_group": "Pnma", "property": "point defect", "of": {"defect": "interstitial Zr"}, "method": {"name": "r²SCAN+rVV10 supercell at one k-point, searched from several starting structures in PBEsol, corrected for its size, and set against HSE06's band edges", "program": "VASP 6.6.1, with our DFT code for the band edges and the permittivity, and pydefect 0.10.1 for the correction", "known_error": "This sort of defect wasn't checked systematically, but donors' levels deeper than 0.1 eV were 0.4 eV from measured ones on average, and anion vacancies' 0.6 eV; formation energies were 0.5 eV off for Schottky and Frenkel pairs, nearly all in halides, and a like calculation of neutral oxygen vacancies was 0.8 eV off."}, "notes": ["Charges from +4 to +2 were calculated, in a supercell of 60 atoms whose images lie 10.0 Å apart. There, at one mean-value k-point, away from Γ, VASP relaxed eight defect structures with PBEsol, and then, with r²SCAN+rVV10, the best at each charge that the defect held. A relaxation stops, often at its first step in the second functional, once it is predicted to gain under 4 meV more in the first or 8 meV in the second, and that gain is counted. One that runs out of steps may have up to 50 meV left. The size correction (after Kumagai and Oba) uses a static permittivity of 59 to 66 by axis.", "Where Zr has a partly filled d or f shell, its levels are less sure, since r²SCAN misplaces such a shell.", "Only its likeliest places were calculated, so a lower one may have been missed. Only the nearest neighbours are listed, so longer bonds may be left out.", "The remaining notes are on the crystal's structure and ground state.", "The gap in r²SCAN+rVV10 is typically 20 to 30% too narrow, by our tests."], "caution": "Some of these results are doubtful; see the notes after them.", "structure": {"cell": {"a": 7.098, "b": 9.993, "c": 7.011}, "sites": [["Ba", "4c", 0.0467, 0.25, 0.4902], ["Zr", "4a", 0, 0, 0], ["S", "4c", 0.4951, 0.25, 0.5633], ["S", "8d", 0.2105, 0.533, 0.7105]], "relaxed_in": "r²SCAN+rVV10", "starting_structure": "a calculated one from the Materials Project"}, "values": {"host_band_gap_eV": 1.81, "stable_charges": [4, 3], "further_charges_may_be_stable": true, "transition_levels": [{"charges": "+4/+3", "above_valence_band_eV": null, "below_conduction_band_eV": null}], "formation_energy_with_fermi_level_at_valence_band_top_eV": {"+4": -4.98, "+3": null}, "formation_energy_with_fermi_level_in_mid_gap_eV": -1.36, "growth_for_these_energies": {"favours_the_defect": "most", "chemical_potentials_from_elements_at_0_K_eV": {"Zr": -1.76}, "in_equilibrium_with": ["solid ZrS (structure by analogy)", "solid Ba₃Zr₂S₆ (structure by analogy)"]}, "opposite_growth": {"chemical_potentials_from_elements_at_0_K_eV": {"Zr": -5.53}, "in_equilibrium_with": ["solid BaS₃ from the Materials Project"], "adds_to_formation_energy_eV": 3.76}, "unpaired_electrons": {"+4": 0, "+3": 1}}, "ground_state": {"method": "r²SCAN+rVV10", "program": "our DFT code", "energy_above_hull_meV_per_atom": 0, "magnetic_order": "none"}, "notes_on_the_results": {"notes": ["Aligned by the mean electrostatic potential, HSE06's valence-band top lies 0.35 eV below r²SCAN+rVV10's, and its conduction-band bottom 0.13 eV above r²SCAN+rVV10's, whose gap is 1.33 eV with the supercell's settings. Unless it is said below, a deep level stays put while those edges move, so its depth changes by that edge's shift.", "It isn't known whether the defect can turn negative.", "At a charge of +4, it has 6 S at 2.36 to 2.68 Å, and one Ba atom has moved 0.8 Å away from it. At a charge of +3 the defect has the localised electron. 28% of its orbital is on one Zr, with 50% in all on four more Zr nearby. The first Zr's 6 bonds to S, of 2.36 to 2.68 Å, lengthen by 0.02 Å.", "From its element at 0 K, whatever else that would form, it costs 1.76 eV less.", "The following capture's numbers are only for information, and aren't settled, since the energy of one of its two charges isn't. At a charge of +3 the defect can capture a hole from the valence-band top, which frees 1.48 eV. The atoms then move, by 2.8 amu^½ Å in mass-weighted distance, and give 0.34 eV to phonons, so the emission peaks at 1.14 eV. Of that relaxation, 0.16 eV is the correction for the cell's size, mostly for the ions' polarisation beyond it. The motion and its forces are only those within the cell. By the forces that set off that motion, the phonons' mean energy is 30 meV, and so the Huang–Rhys factor is 11. That makes the band 0.24 eV wide at half its height in the cold, and 0.33 eV at 300 K. The two states' parabolas cross 0.94 eV up, which is the classical barrier to capture without light. Any error in HSE06's gap passes into these energies.", "These further numbers aren't settled. By r²SCAN+rVV10's own states, at +4, +3 and +2, without the trapped one, (+3/+2) lies 0.04 eV below the conduction-band bottom.", "At a charge of +3 the electron is loosely trapped. In our tests such ones came out up to 1.1 eV deeper than in HSE06, so that charge's energy and levels aren't settled. Whether a charge more negative than +3 is stable isn't known, since that turns on an energy that this method can't give.", "These numbers aren't settled, and are only for information. With the Fermi level at the valence-band top, the formation energy came out at −3.50 eV at a charge of +3, −1.70 eV or less at +2, 0.10 eV or less at +1 and 1.91 eV or less at 0. A bound isn't a run's energy, but that of the next charge with a weakly bound carrier added. A localised carrier's energy is from an orbital of the distorted cell without it, and moves with its band edge from r²SCAN to HSE06. Counted from the valence-band top, the runs put the level (+4/+3) at 1.48 eV.", "With the Fermi level less than 1.24 eV above the valence-band top its energy is below zero, so it would form until it had pushed the Fermi level back."]}, "run_times": {"this_property": ["Our DFT code, r²SCAN single point, 2 runs (20 atoms): 14 s (24 k-points) and 29 s (90 k-points) on 4 vCPUs (Intel Xeon 6975P-C).", "Our DFT code, r²SCAN single point with band energies, 4 runs (20 atoms): from 12 s (32 k-points, bands at 4 k-points) to 36 s (24 k-points, bands at 57 k-points) on 4 vCPUs, summing to 1.8 min.", "Our DFT code, HSE06 single point with band energies (20 atoms, 32 k-points, bands at 4 k-points): 2.2 min on 32 vCPUs (AMD EPYC).", "Our DFT code, r²SCAN DFPT Γ-point phonons, permittivity and Born charges with their ground state (20 atoms, 72 k-points, further k-points of its own for the field's response): 2.7 min on 16 vCPUs (AMD EPYC).", "pydefect, finite-size charge corrections, 17 runs: 2 to 6 s each on 4 vCPUs (AMD EPYC), summing to 53 s.", "Its runs, timed or not, include those on the perfect crystal, and any on an element, but not those behind its hull of competing phases."]}}